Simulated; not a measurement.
{"film": "Co", "face": "Co(0001)", "precursor": "CoH(PF3)4", "co_reactants": ["H2O2"], "about": "A calculated cycle of thermal atomic layer deposition (ALD), in growth on one face of the film itself, so it says nothing of nucleation on another material. Its values are calculated, and use a measurement only where they say so. The precursor and the process may never have been tried, and volatility wasn't calculated. * marks an adsorbed species, (g) a gas and (s) a solid. Formulas show which atoms are joined, and no multiple bonds.", "caveat": "In rev-vdW-DF2's tests of this slab with Cl, CO and an adatom, a finer k-mesh than the energies' moved an energy of adsorption by up to 0.02 eV (1.2%), a wider cell (where the site was the same) by 0.01 eV (0.7%), and more held layers by 0.02 eV (0.9%), where the percentages are of those energies' mean size. r²SCAN+rVV10 makes the clean slab a stronger magnet than rev-vdW-DF2 does (1.80 μB an atom against 1.67), and can stand apart on it: counted from CH₄ and H₂, it puts a C atom 0.67 eV higher, against at most 0.13 on the pure metals without spin.", "series": ["Thermal ALD on Co(0001) with H2O2, in which the metal's precursor changes", "Thermal ALD on Co(0001) from CoH(PF3)4, in which the co-reactant changes", "Thermal ALD from CoH(PF3)4 and H2O2, in which the film or its face changes"], "conditions": "CoH(PF3)4 at 10 Pa for 2 s, then H2O2 at 100 Pa for 10 s, each followed by 5 s in vacuum.", "method": {"slab": "The slab was cut from the crystal at rev-vdW-DF2's lattice (a = 2.478, c = 4.003 Å), and is 6.0 Å thick, with its lowest 50% of atoms held. It's a magnet in rev-vdW-DF2, with up to 1.7 μB on an atom, and the learned potentials that proposed its structures take no spin.", "dft": "Plane-wave PAW DFT in our DFT code. Each adsorbed fragment and each step was calculated alone on a slab about 11 to 14 Å wide. Learned potentials proposed poses and paths, and rev-vdW-DF2 gave the structures and the adsorbates' harmonic vibrations. r²SCAN+rVV10, optB88-vdW and RPBE are single points on those. optB88-vdW is close kin to rev-vdW-DF2, so their agreement shows little. RPBE has no dispersion, and can leave a molecule unbound on those structures, which acts as a false barrier to its landing, so its kinetics means little for bulky precursors.", "network": "The steps were listed by rule: the loss of each ligand, the scissions of small fragments, chosen transfers of H and of ligands, and the ways to volatile products. A step outside that list may be faster. A metal complex or silane that any of our cycles doses is taken only in the pose in which it lands, even where a step makes it on the face. Some have a form that is lower by 0.2 to about 2 eV, so such a step can be far too slow.", "rates": "Harmonic transition-state theory, on the adsorbates' own modes less a saddle's lowest, with those under 50 cm⁻¹ raised to that, and ideal gases with their full entropy. There's no tunnelling, and equivalent paths count once. Diffusion and a molecule's landing in its adsorbed state are assumed to have no barrier. An atom joins or leaves a solid, with no barrier, as a bare adatom. On a flat face a lone one usually lies well above the solid, so the last ligand may leave more easily at a real step or island. A metal atom can also do so with one of the face's O, as at a kink, and in a further run with one halogen. Either can give etching, which may or may not be real. Where DFT's layers of a compound film's own elements, or of Al or Zn, gather into islands, atoms also pass straight between those and the solids, which can speed etching as well as growth, though a step's values are a lone adatom's. Other atoms first have to leave theirs.", "simulation": "Our own mean-field rate equations, with 15 sites a nm² and nothing fitted to measurements, ran from the clean face for up to 100 cycles. Residues can go on building up for thousands, so even a growth that isn't marked as still changing may later fall, or stop. By-products never return, one with a metal, Si or B but no C or H leaves no faster than its vapour pressure in that functional allows (where it isn't also a reactant, and the calculated solids and 100 Pa of O2 can make it up; RPBE's is often many powers of ten above the others', and can give false etching), and the face keeps its structure. In a cycle, residues stay on top and block the face, and a solid that their chemical potentials favour is only noted. The precursor was also run by itself, on the steps that all its cycles on this face share, and once more with its metal's carbides, nitrides, oxides and phosphides free to grow and one atomic layer of the film within reach. Any carbon of its own can also become graphite, with no barrier, in a third such run, and in no other. In those three its own O, and its N except on a nitride, are crowded as its other fragments are. No other solid has a surface of its own, so the model can miss the growth of an oxide that ends a real window. The cycles ended sooner only where they repeated exactly, or were very slow to integrate. Any others are marked as still changing if their deposit varied by over 5% plus 0.005 atoms a nm² in the last 30, unless they swing. A swing's mean can depend on the time steps. Bare foreign adatoms that are under 1e-20 a site name no solid, unless the face also holds islands of them, or bare carbon chains.", "crowding": "A fragment's binding weakens as in DFT's layers of it, or of one with the same two or more atoms other than H, and steeply beyond the densest, which a small cell can make too sharp for a large ligand. Any other, and NH3, is raised by the layer's spreading pressure times its van der Waals footprint, and if it's volatile by at most its binding. Any attraction in DFT's layers is left out, unless single atoms gather into islands. A gas with a calculated vapour pressure counts as volatile above 1e-4 Pa, a sharp switch that can itself start or stop the growth. Only this cycle's own layers lend their curves, so another cycle on this face may crowd the same fragment differently. A molecule that may lie on top of the layer takes almost no room, so one that evaporates slowly can pile up past a layer. A metal complex's saddle is raised as its reactants are, and any other by the mean of its two sides. There are no hydrogen bonds between unlike species, so NH3 and H2O are hindered too much. In 5678 of our rev-vdW-DF2 calculations of a fragment or a saddle in a layer of another, made after this rule was chosen, the mean rise was 0.52 eV, and 0.80 eV by this rule, whose mean error was 0.50 eV (77% of the rises' mean size). 40% of those layers were of O, CO, Cl or F, and 75% on pure metals. A full layer can jam, since a step's products need their whole size in it, which can give a false lack of growth. Growth can be very sensitive to those sizes: making one residue 7% smaller cut one cycle's a hundredfold, and giving fragments that differ only in H their own sizes, in place of one, moved some onsets by over 200 K, in several functionals alike. The model also assumes that H crowds only H, that bare metal atoms crowd only each other, that a co-reactant's own O, N, halogen, Si, B, Al or Zn species crowd only each other (but for O beside a halide or oxide precursor), and that all the rest crowd each other. In DFT's layers those groups do crowd each other. The assumption stands in for a real layer's defects and for reactions on top of it, so the groups' amounts can add up to more than a real face holds. One further run has a single group."}, "checks_against_measurements": ["This model missed our pass mark against published processes (70% of each outcome right, and temperatures within 50 K, better than guessing their median and 75% in order). So did an earlier version, whose cases guided its changes. It ran at its own doses, on flat faces, and is fitted to no case, but wasn't built blind to any. Growth counted, self-limited or not, at any temperature that the paper tried, unless one foreign solid stayed favoured. The figures are rev-vdW-DF2's. Its new cases are too few for a pass. Of 6 processes that grew the metal, it grew it in 3, but all of those are just old cases with one more dose. In 6 that grew an oxide or a nitride, it grew no metal, but nothing else either. For 7 precursors, its temperatures of decomposition were a mean 219 K from the published ones (42% of the absolute temperature; +162 K with its sign), or 120 K (23%; +40 K) if their carbon can become graphite, against 85 K for guessing their median. Many of the published ones are only upper bounds, and one is disputed. On the old cases, which are no test of the changes, it grew the metal in 19 of the 24 that did (RPBE in 4, and rev-vdW-DF2 in 2 if every adsorbate crowds every other), and wrongly in 3 of the 11 that didn't. It was off by 78 K (16%; +58 K) in 18 lowest reported temperatures of growth, against 47 K for guessing, and by 267 K (50%; +255 K) in 8 of decomposition, or 126 K (24%; +37 K) with graphite, against 86 K. Temperatures outside 50 to 650 °C count as those ends, and without graphite 9 of the 15 precursors didn't decompose below 650 °C. Most of the processes that grew the metal burn the ligands of Ru, Rh or Ir, and none confirms the model's growth from a chloride, or of a silicide or an aluminide.", "The model also missed our pass mark on published processes for Co, Cu, Ni, Pt, W and four nitrides, with no silicide or aluminide among them. They were listed beforehand, but the model was then changed after runs on closely related cycles, and a few weren't calculated. In rev-vdW-DF2 it grew the metal in 13 of 15 that did (7 if every adsorbate crowds every other, and 4 in RPBE), though two of those were only a Cu precursor's own decomposition. The count stayed at 13 until more of nitrogen's steps were added, which made it 14, but that came after these results had been seen, so the gain is no test. It grew the metal in just 2 of 12 more that had been set aside as poorer tests. It grew a conducting nitride in 2 of 10 that did, and only from 450 °C. Of 28 that gave an oxide, another nitride or nothing, it wrongly grew the conductor in 11 (4 with that crowding), and nothing in 14. With O₂ or O₃ as the only co-reactant, all 12 processes of Co, Cu, Ni and W really gave oxides, but it gave the metal in 7. It was off by a mean 122 K (23% of the absolute temperature; +89 K with its sign) in 11 lowest reported temperatures of growth, most of all on the nitrides, against 79 K for guessing their median. In 11 temperatures of decomposition, many only bounds and none on Cu or Ni, it was off by 264 K (51%; +264 K), or 135 K (26%; +84 K) with graphite, against 66 K. Those figures count as 650 °C the 2 that didn't grow below that, and the 7 that didn't decompose (1 with graphite).", "Against the tabulated enthalpies of 26 whole reactions of 12 precursors (halides, carbonyls and RuO₄), for each molecule of precursor, the mean absolute error was 1.57 eV (47% of the mean size) in rev-vdW-DF2, 1.59 (47%) in r²SCAN+rVV10, 1.94 (57%) in optB88-vdW and 1.76 (52%) in RPBE. Every one was too far uphill in every method, so the methods' spread doesn't show this error. VASP repeated three of them in all but RPBE, and was a further 0.05 to 0.36 eV uphill (2% to 13% of the error). In rev-vdW-DF2, 93 differences between them of over 0.3 eV (5.1 on average) were 15% off, and 95% had the right sign. So rev-vdW-DF2 missed our pass mark (0.5 eV and 15%). For 3 that burn two precursors' ligands, the mean absolute error was 5.53 eV (8.9% of the mean size) in rev-vdW-DF2, 4.46 (7.1%) in r²SCAN+rVV10, 5.67 (9.1%) in optB88-vdW and 4.88 (7.8%) in RPBE. So rev-vdW-DF2 missed our pass mark (the same).", "Against 15 barriers of small molecules on Ru, Rh, Ir and NiAl, derived from measurements (three are those of functionals that match molecular beams, one of them RPBE), the mean absolute error was 0.41 eV (46% of the mean size) in rev-vdW-DF2, 0.50 (55%) in r²SCAN+rVV10, 0.35 (39%) in optB88-vdW and 0.16 (18%) in RPBE. On average rev-vdW-DF2 put the 7 from the gas 0.56 eV (77%) too low, the 5 splittings on the surface 0.29 eV (31%) too low and the 3 recombinations 0.28 eV (22%) too high. In rev-vdW-DF2, 29 differences between them of over 0.2 eV (0.87 on average) were 58% off, and 86% had the right sign. So rev-vdW-DF2 missed our pass mark (0.2 eV and 25%, with differences under 50% off and 85% right in sign). RPBE met it. Trends between faces are barely tested. No measured case had a halogen, a precursor or a large ligand, or was on Mo or a silicide.", "Against 9 binding energies of H, O and small molecules on Ru, Rh and Ir, derived from measurements, the mean absolute error was 0.33 eV (29% of the mean size) in rev-vdW-DF2, 0.49 (43%) in r²SCAN+rVV10, 0.33 (29%) in optB88-vdW and 0.29 (25%) in RPBE. In rev-vdW-DF2, all of them were too strong. RPBE's error is mostly that of NH₃ and two alkanes, which it binds too weakly or not at all. In rev-vdW-DF2, 7 differences between them of over 0.2 eV (0.61 on average) were 25% off, and 100% had the right sign. So rev-vdW-DF2 missed our pass mark (0.2 eV and 25%, with differences under 50% off and 85% right in sign). Trends between faces are barely tested. No measured case had a halogen, a precursor or a large ligand, or was on Mo or a compound."], "this_network": {"fragments": 33, "steps": {"with a saddle": 31, "with no saddle on their lowest proposed path": 3, "with an estimated top": 4, "dropped, since a fragment of theirs falls apart by itself": 4}, "layers": 6}, "how_steps_are_given": "Each functional's list is the reaction energy and the barrier (electronic, in eV), and log10 of the rate constant per second at 200, 300 and 400 °C. All are for the bare face, and count from reactants that lie apart, so crowding changes them. A rate is the constant times each reactant's coverage, and a landing's is for one site at its dose's pressure. The bonds and the prefactor are rev-vdW-DF2's, and the prefactor goes with the electronic barrier at 300 °C. The lists of fastest steps rank only scissions, chosen transfers and desorption, and not additions or most other reverse steps, which may be faster.", "cycle": {"simulation": "rev-vdW-DF2's at 400 °C", "outcome": "no growth of Co, with solid Co3O4 favoured; the precursor by itself deposits more if its residues can form Co2P", "route": "A closed route for one unit of film, which doesn't run at any useful rate. It's pieced together from the commonest steps in any of that simulation's cycles, with a preference for taking up a co-reactant and for ordinary by-products.", "net": {"reaction": "CoH(PF3)4(g) + 1/2 H2O2(g) → Co(s) + 4 PF3(g) + H2O(g)", "electronic energy, and free energy at 200, 300 and 400 °C with each gas at 1 bar, in eV": {"rev-vdW-DF2": [0.37, -2.52, -3.08, -3.62], "r²SCAN+rVV10": [1.03, -1.86, -2.42, -2.96], "optB88-vdW": [0.34, -2.55, -3.11, -3.65], "RPBE": [-0.31, -3.2, -3.76, -4.31]}, "agreement": "The functionals agree on the sign at 300 °C, where they differ by up to 1.34 eV, or 43% of its mean size.", "by_other_methods": {"about": "Enthalpy at 298 K, partly from measurement. The gases and the solid's free atoms are in each method, in Gaussians, with rev-vdW-DF2's vibrations. The atoms condense by their elements' measured enthalpies of sublimation (CRC Handbook, 2000), and a compound forms from its elements in rev-vdW-DF2. It has no spin–orbit coupling, whose lowering of a heavy atom would put deposition further downhill. No rate or simulation uses it. Against the tabulated enthalpies of 12 reductions of gaseous halides and oxides by H₂, the mean absolute error was 0.46 eV (20% of the mean size) in ωB97M-V, 0.55 (23%) in ωB97M(2) and 0.35 (15%) in CCSD(T). So ωB97M-V missed our pass mark (0.5 eV and 15%). On the 26 reactions by which the slabs' methods were checked, the mean absolute error was 0.72 eV (21% of the mean size) in ωB97M-V, 0.85 (25%) in ωB97M(2) and 0.32 (9.4%) in CCSD(T). On the 3 that burn ligands, the mean absolute error was 1.68 eV (2.7% of the mean size) in ωB97M-V, 1.68 (2.7%) in ωB97M(2) and 0.32 (2.1%) in CCSD(T) (on the 1 that gave a value). No scored case had Rh or Ir. The double hybrid ωB97M(2) can break down on Ni and Co complexes: it gives 4.0 eV for Ni(CO)4 → Ni + 4 CO, over twice CCSD(T)'s 1.9. No scored case had Co.", "enthalpy_at_25_°C_eV": {"ωB97M-V": -1.01, "ωB97M(2)": 2.26}}}, "doses": [{"dose": "CoH(PF3)4", "sum": "CoH(PF3)4(g) + 1/2 O* → Co(s) + 4 PF3(g) + 1/2 H2O(g)", "steps": [{"step": "CoH(PF3)4(g) → CoH(PF3)4*", "rev-vdW-DF2": [-0.56, 0.0, 3.6, 3.5, 3.0], "r²SCAN+rVV10": [-0.76, 0.0, 3.6, 3.6, 3.5], "optB88-vdW": [-0.78, 0.0, 3.6, 3.6, 3.5], "RPBE": [0.36, 0.36, -5.4, -4.5, -3.8]}, {"step": "CoH(PF3)4* → Co(PF3)4* + H*, with no saddle by assumption", "note": "Many starts of CoH(PF3)4* fell apart as they relaxed on the learned potential PET-MAD, so the simulation lets it split and rejoin with no saddle, beside any path that has one. DFT didn't test that.", "reaction_energy_eV": {"r²SCAN+rVV10": -1.08, "optB88-vdW": -0.59, "RPBE": 0.84}}, {"step": "Co(PF3)4* → Co(PF3)3* + PF3*", "rev-vdW-DF2": [-1.74, 0.55, 7.6, 8.5, 9.2], "r²SCAN+rVV10": [-1.83, 0.74, 5.5, 6.9, 7.8], "optB88-vdW": [-1.69, 0.6, 7.0, 8.1, 8.9], "RPBE": [-1.85, 0.78, 5.1, 6.5, 7.5], "bonds_at_the_saddle": "Co–P 2.83 Å", "log10_prefactor": 13.3}, {"step": "Co(PF3)3* → Co(PF3)2* + PF3*", "rev-vdW-DF2": [-0.19, 0.36, 8.6, 9.3, 9.7], "r²SCAN+rVV10": [-0.03, 0.42, 7.9, 8.7, 9.3], "optB88-vdW": [-0.18, 0.38, 8.4, 9.1, 9.6], "RPBE": [-0.28, 0.47, 7.5, 8.3, 8.9], "bonds_at_the_saddle": "Co–F 2.64 Å", "log10_prefactor": 12.5}, {"step": "Co(PF3)2* → Co(PF3)* + PF3*", "note": "In DFT further bonds parted beyond its top.", "rev-vdW-DF2": [-0.12, 0.19, 10.9, 11.2, 11.4], "r²SCAN+rVV10": [-0.13, 0.14, 11.4, 11.6, 11.8], "optB88-vdW": [-0.1, 0.22, 10.6, 10.9, 11.2], "RPBE": [-0.32, 0.16, 11.1, 11.4, 11.6], "bonds_at_the_saddle": "Co–P 2.86 Å", "log10_prefactor": 12.8}, {"step": "Co(PF3)* → Co* + PF3*", "note": "Its lowest proposed path had no saddle. Any further barrier is the height of a pose on that path over the lowest one.", "rev-vdW-DF2": [-0.09, 0.0, 12.6, 12.5, 12.5], "r²SCAN+rVV10": [-0.09, 0.0, 12.4, 12.4, 12.3], "optB88-vdW": [-0.09, 0.0, 12.7, 12.6, 12.5], "RPBE": [-0.2, 0.0, 13.0, 12.9, 12.8], "log10_prefactor": 12.5}, {"step": "PF3* → PF3(g)", "times": "4", "rev-vdW-DF2": [1.5, 1.5, 1.5, 4.0, 5.8], "r²SCAN+rVV10": [1.77, 1.77, -1.5, 1.6, 3.8], "optB88-vdW": [1.48, 1.48, 1.6, 4.1, 5.9], "RPBE": [0.85, 0.85, 8.3, 9.7, 10.6], "log10_prefactor": 17.2}, {"step": "Co* → Co(s)", "reaction_energy_eV": {"rev-vdW-DF2": -1.03, "r²SCAN+rVV10": -0.95, "optB88-vdW": -0.98, "RPBE": -0.94}}, {"step": "H* + O* → OH*", "rev-vdW-DF2": [0.31, 1.31, 0.2, 2.6, 4.2], "r²SCAN+rVV10": [0.12, 1.26, 0.7, 3.0, 4.6], "optB88-vdW": [0.29, 1.35, -0.2, 2.3, 4.0], "RPBE": [0.24, 1.27, 0.6, 2.9, 4.6], "bonds_at_the_saddle": "O–H 1.31 Å", "log10_prefactor": 14.1}, {"step": "2 OH* → H2O* + O*", "times": "1/2", "rev-vdW-DF2": [0.37, 0.66, 7.1, 8.1, 8.9], "r²SCAN+rVV10": [0.84, 0.95, 3.9, 5.5, 6.7], "optB88-vdW": [0.37, 0.66, 7.1, 8.2, 8.9], "RPBE": [0.16, 0.56, 8.1, 9.0, 9.6], "bonds_at_the_saddle": "O–H 1.42 Å, H–O 1.09 Å", "log10_prefactor": 13.9}, {"step": "H2O* → H2O(g)", "times": "1/2", "rev-vdW-DF2": [0.44, 0.44, 10.8, 11.4, 11.8], "r²SCAN+rVV10": [0.55, 0.55, 9.6, 10.4, 11.0], "optB88-vdW": [0.45, 0.45, 10.7, 11.3, 11.7], "RPBE": [0.05, 0.05, 13.0, 13.1, 13.1], "log10_prefactor": 15.3}]}, {"dose": "H2O2", "sum": "1/2 H2O2(g) → 1/2 H2O(g) + 1/2 O*", "steps": [{"step": "H2O2(g) → H2O2*", "times": "1/2", "rev-vdW-DF2": [-0.57, 0.0, 5.1, 5.1, 5.1], "r²SCAN+rVV10": [-0.68, 0.0, 5.1, 5.1, 5.1], "optB88-vdW": [-0.6, 0.0, 5.1, 5.1, 5.1], "RPBE": [-0.05, 0.0, 2.9, 3.0, 3.1]}, {"step": "H2O2* → 2 OH*", "times": "1/2", "note": "Its top isn't a converged saddle, but is held where a learned potential's was.", "rev-vdW-DF2": [-4.02, 0.09, 12.9, 13.0, 13.1], "r²SCAN+rVV10": [-4.69, 0.17, 12.1, 12.4, 12.6], "optB88-vdW": [-4.03, 0.07, 13.0, 13.1, 13.1], "RPBE": [-3.54, 0.14, 12.4, 12.6, 12.8], "log10_prefactor": 13.8}, {"step": "2 OH* → H2O* + O*", "times": "1/2", "values": "as above"}, {"step": "H2O* → H2O(g)", "times": "1/2", "values": "as above"}]}]}, "competing_reactions": {"fastest_steps_of_each_reactant_and_ligand": {"CoH(PF3)4*": [{"step": "CoH(PF3)4* → Co(PF3)4* + H*, with no saddle by assumption", "values": "as above"}, {"step": "CoH(PF3)4* → CoH(PF3)4(g)", "rev-vdW-DF2": [0.56, 0.56, 12.2, 13.1, 13.1], "r²SCAN+rVV10": [0.76, 0.76, 10.1, 11.3, 12.1], "optB88-vdW": [0.78, 0.78, 9.9, 11.1, 12.0], "RPBE": [-0.36, 0.0, 13.0, 13.1, 13.1], "log10_prefactor": 18.0}, {"step": "CoH(PF3)4* → Co(PF3)4* + H*", "rev-vdW-DF2": [0.32, 10.6, 11.0, 11.3], "r²SCAN+rVV10": [-1.08, 0.26, 11.2, 11.5, 11.8], "optB88-vdW": [-0.59, 0.31, 10.7, 11.1, 11.4], "RPBE": [0.84, 0.99, 3.1, 4.6, 5.7], "bonds_at_the_saddle": "Co–H 1.84 Å", "log10_prefactor": 13.8}], "H2O2*": [{"step": "H2O2* → 2 OH*", "values": "as above"}, {"step": "H2O2* → H2O2(g)", "rev-vdW-DF2": [0.57, 0.57, 9.7, 10.6, 11.2], "r²SCAN+rVV10": [0.68, 0.68, 8.6, 9.7, 10.4], "optB88-vdW": [0.6, 0.6, 9.4, 10.3, 11.0], "RPBE": [0.05, 0.05, 13.0, 13.1, 13.1], "log10_prefactor": 15.6}, {"step": "H2O2* → OH* + H* + O*", "note": "Its top isn't a converged saddle, but is held where a learned potential's was. In DFT further bonds parted beyond its top. No minimum was found for OOH*, whose pieces stand for it.", "rev-vdW-DF2": [-4.33, 7.2, 8.2, 8.9], "r²SCAN+rVV10": [-4.82, 0.82, 6.0, 7.2, 8.1], "optB88-vdW": [-4.32, 0.76, 6.7, 7.8, 8.6], "RPBE": [-3.78, 0.8, 6.2, 7.4, 8.3], "log10_prefactor": 14.5}], "PF3*": [{"step": "PF3* → PF2* + F*", "rev-vdW-DF2": [0.04, 1.02, 2.2, 4.1, 5.4], "r²SCAN+rVV10": [-0.1, 1.09, 1.4, 3.4, 4.8], "optB88-vdW": [0.06, 1.04, 2.0, 3.9, 5.2], "RPBE": [0.24, 1.2, 0.3, 2.5, 4.0], "bonds_at_the_saddle": "P–F 2.15 Å", "log10_prefactor": 13.0}, {"step": "PF3* → PF3(g)", "values": "as above"}]}, "the_precursor_alone": {"about": "One dose and purge of the precursor on the clean face at 400 °C, in rev-vdW-DF2's simulation.", "gases_given_off_less_taken_up_per_nm2": {"PF3(g)": 380, "CoH(PF3)4(g)": -96, "H2(g)": 43, "HF(g)": 9.2}, "left_on_each_nm2": {"P*": 3.2, "F*": 0.34}, "one_of_its_routes": "CoH(PF3)4(g) → Co(s) + 4 PF3(g) + 1/2 H2(g)", "steps": [{"step": "CoH(PF3)4(g) → CoH(PF3)4*", "values": "as above"}, {"step": "CoH(PF3)4* → Co(PF3)4* + H*, with no saddle by assumption", "values": "as above"}, {"step": "Co(PF3)4* → Co(PF3)3* + PF3*", "values": "as above"}, {"step": "Co(PF3)3* → Co(PF3)2* + PF3*", "values": "as above"}, {"step": "Co(PF3)2* → Co(PF3)* + PF3*", "values": "as above"}, {"step": "Co(PF3)* → Co* + PF3*", "values": "as above"}, {"step": "PF3* → PF3(g)", "times": "4", "values": "as above"}, {"step": "2 H* → H2*, with no saddle by assumption", "times": "1/2", "note": "Many starts of H2* fell apart as they relaxed on the learned potential PET-MAD, so the simulation lets it split and rejoin with no saddle, beside any path that has one. DFT didn't test that.", "reaction_energy_eV": {"rev-vdW-DF2": 0.81, "r²SCAN+rVV10": 0.94, "optB88-vdW": 0.78, "RPBE": 0.78}}, {"step": "H2* → H2(g)", "times": "1/2", "rev-vdW-DF2": [0.29, 0.29, 11.6, 12.0, 12.3], "r²SCAN+rVV10": [0.34, 0.34, 11.0, 11.6, 11.9], "optB88-vdW": [0.22, 0.22, 12.4, 12.7, 12.9], "RPBE": [0.02, 0.02, 13.0, 13.1, 13.1], "log10_prefactor": 14.6}, {"step": "Co* → Co(s)", "values": "as above"}]}, "by_thermodynamics": {"about": "Each reactant's most favourable overall reaction by itself or with the film, whatever its rate, among the calculated solids and this network's gases, by rev-vdW-DF2's free energy at 300 °C.", "CoH(PF3)4": {"reaction": "CoH(PF3)4(g) → 1/3 Co2P(s) + 1/3 Co(s) + 11/3 PF3(g) + HF(g)", "electronic energy, and free energy at 200, 300 and 400 °C with each gas at 1 bar, in eV": {"rev-vdW-DF2": [1.97, -1.01, -1.58, -2.14], "r²SCAN+rVV10": [2.84, -0.13, -0.7, -1.27], "optB88-vdW": [2.02, -0.96, -1.53, -2.09], "RPBE": [1.36, -1.61, -2.18, -2.75]}, "agreement": "The functionals agree on the sign at 300 °C, where they differ by up to 1.48 eV, or 99% of its mean size."}, "H2O2": {"reaction": "3/4 Co(s) + H2O2(g) → 1/4 Co3O4(s) + H2O(g)", "electronic energy, and free energy at 200, 300 and 400 °C with each gas at 1 bar, in eV": {"rev-vdW-DF2": [-3.06, -2.92, -2.89, -2.86], "r²SCAN+rVV10": [-3.66, -3.52, -3.49, -3.46], "optB88-vdW": [-3.24, -3.1, -3.07, -3.04], "RPBE": [-2.64, -2.51, -2.48, -2.44]}, "agreement": "The functionals agree on the sign at 300 °C, where they differ by up to 1.01 eV, or 34% of its mean size."}}, "decomposition_in_the_gas": {"method": "Single points in Gaussian bases in our DFT code, on PBE0-D3(BJ) structures, for the single steps that a search with the learned potential OrbMol-v2 found likeliest. Saddles have transition-state theory's rates, and bonds that break without one a ceiling, from rejoining at every collision. The rates are for 10 Pa of the vapour in 100 Pa of N2, and are forward ones alone, so less is lost where the products rejoin. Surfaces, chains and routes of several steps aren't counted, and can be far faster. Against 5 measured rates of silanes' and aluminium alkyls' eliminations at high pressure, the rates were off by a mean factor of 18.1 in ωB97M-V, 19.8 in PBE0-D3(BJ) and 86.0 in r²SCAN-D4. As free-energy barriers, in ωB97M-V, 8 differences between them of over 0.2 eV (0.68 on average) were 29% off, and 100% had the right sign. So ωB97M-V missed our pass mark (tenfold, with differences under 50% off and 85% right in sign). No transition metal's rate was checked, nor the slowing at low pressure. These rates aren't in the simulation.", "CoH(PF3)4": {"fastest_at_400_°C": "CoH(PF3)4 → CoH(PF3)3 + PF3", "log10 of a ceiling on the calculated channels' forward rate per second at 200, 300 and 400 °C": {"ωB97M-V": [-0.3, 3.3, 5.7], "PBE0-D3(BJ)": [-1.5, 2.3, 5.0], "r²SCAN-D4": [-3.6, 0.6, 3.5], "ωB97M(2)": [-6.0, -1.4, 1.8], "CCSD(T)": [-2.4, 1.6, 4.3]}}, "H2O2": {"fastest_at_400_°C": "H2O2 → 2 OH", "doubts": ["The total lacks H2O2 → H2 + O2, which has no rate but may be faster."], "log10 of a ceiling on the calculated channels' forward rate per second at 200, 300 and 400 °C": {"ωB97M-V": [-11.9, -8.1, -5.5], "PBE0-D3(BJ)": [-11.1, -7.5, -4.9], "r²SCAN-D4": [-10.5, -7.0, -4.5], "ωB97M(2)": [-12.1, -8.3, -5.6], "CCSD(T)": [-11.5, -7.8, -5.2]}}}}, "simulated_growth": {"about": "Simulated every 25 °C. Growth is the metal's atoms a nm² in the last cycle, and counts from 0.15. It's unlimited, as in chemical vapour deposition, if it's over 30 or if a dose of the precursor by itself still deposits over a quarter as much after 200 to 1,900 s of it, on the shared steps, which lack any traps or routes that this cycle's add. That deposit may then still be changing, by tenfold or more. What one reactant deposits otherwise is named at about that share, and etching is a net loss of the metal. Such rates assume an endless supply of gas. Self-limited growth needn't be saturated, since the cycle may clear the residues that stop a reactant by itself. A window is where growth is self-limited, the metal's share of the deposit is within 9 at.% of the film's, the precursor doesn't go on depositing with its residues, and no foreign solid is named. One is named only if it's favoured at the end of every dose (in unlimited growth, of the precursor's), among the elements and the incomplete set of compounds, nearly all binary, that were calculated. The face also has to hold over one atom a nm² of each of its foreign elements, even if only in whole ligands, so a solid may be favoured within a window too. Of several, the one that gains most for each of its atoms is named, though another may be more stable. All four functionals put every checked deposition from a halide, a carbonyl or RuO4 too far uphill, by about half of its enthalpy's mean size, so a lack of growth, or etching, may be false even where they agree.", "doubt": "With no Hubbard U, rev-vdW-DF2 forms CoO from its elements with a static energy of -1.58 eV, 32% less in size than r²SCAN+rVV10's -2.33, so it may miss an oxide.", "rev-vdW-DF2": {"outcomes": {"50 to 200 °C": "no growth of Co, with solid Co3O4 favoured", "225 to 650 °C": "no growth of Co, with solid Co3O4 favoured; the precursor by itself deposits more if its residues can form Co2P"}, "°C": [100, 150, 200, 250, 300, 350, 400], "Co in a cycle": [0.0064, 0, 0, 0, 0, 0, 0], "Co from the precursor alone": [1.2, 4.2, 3.6, 1.1, 1.2, 1.3, 1.4], "the same if its residues can form solids": [0.036, 0.59, 2.0, 5.6, 18, 44, 94], "earlier_cycles_that_did_grow_where_the_last_doesn't,_if_ten_or_more": {"200 °C": 14, "225 °C": 27, "250 °C": 34, "275 °C": 26, "300 °C": 17, "325 °C": 12}, "at_400_°C_where_the_cycles_give_no_growth": {"left_on_each_nm2": {"O*": 13, "PO*": 8.8}, "most_limiting_step": "CoH(PF3)4* → CoH(PF3)3* + PF3*, in the dose and purge of CoH(PF3)4. Its barrier on the bare face is 0.56 eV. Made ten times faster both ways, it raises the growth a few cycles later from 0.00011 to 0.00041, the most of 22 tried that pile up no residue. Over the last 20 of 200 more cycles the mean growth is 0.00034 with that haste, and 5.6e-05 without."}}, "r²SCAN+rVV10": {"outcomes": {"50 to 200 °C": "no growth of Co, with solid Co3O4 favoured", "225 to 250 °C": "self-limited growth, with solid Co3O4 favoured", "275 °C": "unlimited growth, with solid Co2P favoured", "300 to 500 °C": "no growth of Co, with solid Co3O4 favoured", "525 to 650 °C": "no growth of Co, with solid Co3O4 favoured; the precursor by itself deposits more if its residues can form Co2P"}, "°C": [100, 150, 200, 250, 300, 350, 400], "Co in a cycle": [0, 0.0097, 0.13, 0.3, 0.053, 0.0053, 0], "Co from the precursor alone": [0.026, 0.028, 0.036, 0.059, 0.29, 1.1, 2.1], "the same if its residues can form solids": [0.021, 0.028, 0.047, 0.07, 0.11, 0.21, 0.94], "still_changing_in_the_last_cycle": "225 to 325 °C", "earlier_cycles_that_did_grow_where_the_last_doesn't,_if_ten_or_more": {"300 °C": 72, "325 °C": 44, "350 °C": 30, "375 °C": 21, "400 °C": 16}, "at_200_°C_where_the_cycles_give_no_growth": {"left_on_each_nm2": {"O*": 7.1, "F*": 3.7, "PO*": 2.3, "PF2O*": 1.2}, "most_limiting_step": "POF3* → POF3(g), in the dose and purge of CoH(PF3)4. Its barrier on the bare face is 0.49 eV. Made ten times faster both ways, it raises the growth a few cycles later from 0.13 to 0.42, the most of 16 tried that pile up no residue. Over the last 20 of 200 more cycles the mean growth is 0.3 with that haste, and 0.099 without."}}, "optB88-vdW": {"outcomes": {"50 to 200 °C": "no growth of Co, with solid Co3O4 favoured", "225 °C": "no growth of Co, with solid Co3O4 favoured; the precursor by itself deposits more if its residues can form Co2P", "250 to 275 °C": "unlimited growth, with solid Co2P favoured; the precursor by itself deposits more if its residues can form Co2P", "300 to 650 °C": "no growth of Co, with solid Co3O4 favoured; the precursor by itself deposits more if its residues can form Co2P"}, "°C": [100, 150, 200, 250, 300, 350, 400], "Co in a cycle": [0.013, 0, 0, 4.9, 0, 0, 0], "Co from the precursor alone": [2.9, 24, 68, 4.2, 3.0, 2.8, 1.5], "the same if its residues can form solids": [0.16, 3.8, 20, 72, 210, 530, 930], "still_changing_in_the_last_cycle": "125 and 225 to 275 °C", "earlier_cycles_that_did_grow_where_the_last_doesn't,_if_ten_or_more": {"175 °C": 11, "200 °C": 25, "225 °C": 94, "300 °C": 62, "325 °C": 38, "350 °C": 26, "375 °C": 19, "400 °C": 14}, "at_225_°C_where_the_cycles_give_no_growth": {"left_on_each_nm2": {"O*": 11, "PO*": 8.8}, "most_limiting_step": "None was confirmed. Making POF3* → POF3(g) ten times faster both ways raises the growth a few cycles later from 0.00075 to 0.004, the most of 17 tried that pile up no residue, but that gain fades. Over the last 20 of 200 more cycles the mean growth is 0.00032 with that haste, and 4.7e-05 without. No other step was followed so long."}}, "RPBE": {"outcomes": {"50 to 250 °C": "no growth of Co", "275 to 525 °C": "no growth of Co, with solid Co3O4 favoured", "550 to 650 °C": "no growth of Co"}, "°C": [100, 150, 200, 250, 300, 350, 400], "Co in a cycle": [0, 0, 0, 0, 0, 0, 0], "Co from the precursor alone": [0, 0, 0, 0, 0, 0, 0], "at_400_°C_where_the_cycles_give_no_growth": {"left_on_each_nm2": {"O*": 9.5}}}, "rev-vdW-DF2, if every adsorbate crowds every other": {"50 to 225 °C": "no growth of Co, with solid Co3O4 favoured", "250 to 650 °C": "no growth of Co, with solid Co3O4 favoured; the precursor by itself deposits more if its residues can form Co2P"}}, "one_simulated_cycle": {"about": "Cycle 100 of rev-vdW-DF2's simulation at 400 °C, on each nm². Only the largest amounts are given.", "doses": [{"dose": "CoH(PF3)4", "gases_given_off_less_taken_up": {}, "left_after_its_purge": {"O*": 13, "PO*": 8.8}}, {"dose": "H2O2", "gases_given_off_less_taken_up": {"H2O2(g)": -0.011, "H2O(g)": 0.011}, "left_after_its_purge": {"O*": 13, "PO*": 8.8}}]}, "simulated_window_up_to_400_°C": {"rev-vdW-DF2": "none", "r²SCAN+rVV10": "none", "optB88-vdW": "none", "RPBE": "none", "agreement": "No functional has one.", "rev-vdW-DF2, if every adsorbate crowds every other": "none", "self-limited growth, without the window's other conditions": {"rev-vdW-DF2": "none", "r²SCAN+rVV10": "225 to 250 °C", "optB88-vdW": "none", "RPBE": "none"}}}